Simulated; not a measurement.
{"formula": "Ba3Sr3Sb4As2", "space_group": "P-62m", "property": "Bader charges", "method": {"name": "r²SCAN+rVV10, with Bader's analysis of the density", "program": "our DFT code", "known_error": "In our tests on over 100 crystals, our DFT code's and VASP's mean charges of an element differed by 0.01 e in the median, and by about 0.3 e at most, in perchlorates, where our DFT code's match a calculation with all the electrons."}, "notes": ["A Bader charge is not an oxidation state: in a salt it's usually smaller, and in an alloy it also counts how the atoms share the space.", "Our own script averages the atoms' charges, and gives any maximum of the density on a bond between two like atoms of a non-metal or metalloid to those atoms.", "The values leave out spin–orbit coupling.", "The remaining notes are on the crystal's structure and ground state.", "With spin–orbit coupling a gap in r²SCAN+rVV10 is usually too narrow, so it needn't be nearer the real one than the gap without."], "caution": "The crystal's structure or ground state is in some doubt; see the notes after the results.", "values": {"mean_charges_e": {"Ba": 1.29, "Sr": 1.42, "Sb": -1.34, "As": -1.38}, "mean_basin_volumes_Å3": {"Ba": 30.4, "Sr": 23.1, "Sb": 51.2, "As": 44.0}}, "structure": {"cell": {"a": 8.84, "c": 6.693}, "sites": [["Ba", "3f", 0.3414, 0, 0], ["Sr", "3g", 0.6992, 0, 0.5], ["Sb", "4h", "1/3", "2/3", 0.2867], ["As", "2e", 0, 0, 0.1951]], "relaxed_in": "r²SCAN+rVV10", "starting_structure": "a calculated one from the Open Quantum Materials Database"}, "ground_state": {"method": "r²SCAN+rVV10", "program": "our DFT code", "energy_above_hull_meV_per_atom": 40, "magnetic_order": "none"}, "notes_on_the_results": {"notes": ["The remaining notes are on the crystal's structure and ground state.", "In r²SCAN+rVV10, a gap as narrow as this crystal's is often half the real one, or less."]}, "run_times": {"this_property": ["Our DFT code, r²SCAN+rVV10 single point with Bader charges (12 atoms, 150 k-points): 78 s on 4 vCPUs (Intel Xeon)."]}}